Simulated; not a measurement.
{"formula": "Cu3V2O8", "space_group": "P2_1/c", "property": "refractive index and optical absorption", "method": {"name": "r²SCAN by independent particles, moved to HSE06's gap, without excitons, local fields, phonons or spin–orbit coupling", "program": "dft", "known_error": "We have no test on magnets, and in our tests on 54 other crystals with direct gaps over 1.2 eV, it missed the refractive index measured below the gap by 3% on average."}, "notes": ["The onsets share the error of HSE06's gap. In our tests on nine magnetic oxides of copper, HSE06's gap was always wider than the measured one, by 1.4 eV on average.", "Coordinates of k are in the reciprocal axes of the conventional cell.", "The remaining notes are on the crystal's structure and ground state.", "r²SCAN can choose the wrong magnetic order, or give one to a crystal that really has none."], "caution": "Some of these results are doubtful; see the notes after them.", "structure": {"cell": {"a": 6.225, "b": 7.925, "c": 6.446, "beta": 110.2}, "sites": [["Cu", "2a", 0, 0, 0], ["Cu", "4e", 0.263, 0.2434, 0.3946], ["V", "4e", 0.2543, 0.6168, 0.1466], ["O", "4e", 0.0242, 0.7374, 0.5475], ["O", "4e", 0.2313, 0.0104, 0.8595], ["O", "4e", 0.2481, 0.0046, 0.4323], ["O", "4e", 0.4939, 0.224, 0.2636]], "relaxed_in": "r²SCAN", "starting_structure": "a measured one from the Crystallography Open Database"}, "values": {"refractive_index_at_long_wavelengths": 2.2, "electronic_permittivity": 4.85, "refractive_index_at_589_nm": 2.29, "refractive_index_at_589_nm_by_polarisation": {"at 44° from c": 2.18, "along b": 2.34, "at 23° from a": 2.35}, "birefringence_at_long_wavelengths": 0.16, "birefringence_at_589_nm": 0.176, "abbe_number": 17, "onset_of_direct_absorption_at_1_per_μm_eV": 3.27, "onset_above_band_gap_eV": 0.01, "onset_of_direct_absorption_at_10_per_μm_eV": 3.57, "direct_absorption_at_589_nm_per_μm": 0, "efficiency_of_an_ideal_solar_cell_0.5_μm_thick_by_direct_absorption_percent": 2.4}, "ground_state": {"method": "r²SCAN", "program": "dft", "energy_above_hull_meV_per_atom": 1, "magnetic_order": "antiferromagnetic"}, "notes_on_the_results": {"notes": ["Every transition is moved up by 2.11 eV, which makes the least direct gap 3.27 eV, as in HSE06. That is also its band gap, to within 0.02 eV.", "The transition across r²SCAN's least direct gap, at the zone-boundary point k = (0, 0.5, 0.5), is weak: its Kane energy 2|p|²/m is 0.10 eV, as a mean over polarisations. The first transition at that point whose mean Kane energy is 1 eV or more lies 2.92 eV higher.", "Some polarisation reaches 1 per μm at 3.27 eV, and at 3.49 eV all of them do, a spread of 0.22 eV.", "Up to 10 eV, the mean ε₂, smoothed, has peaks of 1.5 at 4.0 eV, 5.5 at 5.5 eV and 7.0 at 7.1 eV.", "The shift exceeds the gap that it corrects, so the strength of the absorption near the edge is uncertain. Where that absorption is strong, the index is uncertain too, even at long wavelengths. In a magnet one shift for all transitions is crude, and those within an ion's own shell, which colour many such crystals, are missing.", "The remaining notes are on the crystal's structure and ground state.", "Without a U, the gap in r²SCAN of a compound with moments on an open d shell can be several times too narrow."]}, "run_times": {"this_property": ["HSE06 single point with band energies (26 atoms, 24 k-points, bands at 3 k-points, spin-polarised): 5.6 min on 16 vCPUs (AMD EPYC).", "r²SCAN single point with independent-particle optics, 2 runs (26 atoms, 144 k-points, spin-polarised): 2.4 min (1 k-point for the optics, 53 empty bands) and 20 min (89 empty bands) on 16 vCPUs (AMD EPYC).", "Together these used 7.6 vCPU-hours."]}}